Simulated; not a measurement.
{"material": "amorphous SiO₂/largely crystalline HfO₂ with an oxide layer of 75% Ge and 25% In", "family": "dipole layers between amorphous silica and largely crystalline hafnia", "design": {"dopant": "In", "codopant": "Ge", "share": 75}, "added_cations_1e14_per_cm2": {"Ge": 5.44, "In": 1.81}, "method": "Learned potentials made this structure. NEP89 quenched the two films, and PET-MAD relaxed them, and then, with every mass set to 25 u, melted the middle of the stack at 5000 K, held it at 3200 K for 4.5 ps, cooled it to 1400 K in 9 ps and then to 100 K, and relaxed it. r²SCAN at 500 eV (PAW, Γ point, dipole correction) then relaxed it for up to 12 steps, towards 0.12 eV/Å. Atoms tagged 0 stayed where the potentials put them, and those tagged 2 moved as one body. The undoped stacks' and crystalline oxides' values were calculated beforehand in the DFT code, with the same PAW files. A threshold shift is the vacuum step of a blank, which is the same stack with a layer of HfO₂, less this stack's.", "check_against_measurements": "This method missed its check: for six elements, differences between mean shifts were 0.32 V off, where 0.25 was allowed and predicting no change gives 0.44. That supports a large change's direction, and not its size. The other quantities are unchecked. No measured shift was compared for Ge. No measured shift was compared for In.", "limits": "There is no silicon channel, gate metal or fixed charge, and the layer was put at the interface by hand. The potentials have no explicit long-range electrostatics. PET-MAD's energies favour large dipoles more than r²SCAN's do, so it probably exaggerates differences between layers. The slab's free faces can set its gap. The melt's height is fixed by an assumed volume for each oxide, which the added thickness mostly repeats.", "note": "This is one small glass. Its step scatters from glass to glass by 0.6 to 1.2 V, depending on the layer, so only the mean of many is a prediction. A state's shares are as the DFT code divides it among the atoms, and another division would give other shares.", "zero_of_the_shifts": "The blank only adds HfO₂ to HfO₂, which should shift nothing, yet its vacuum step lies 0.26 ± 0.05 V from that of the stack with no layer, for an unknown cause. So the zero of these shifts is unsure by about that much, and those from the blank were mostly more negative than the measured ones. This layer's mean shift is negative from the blank and positive from the stack with no layer, so the calculation doesn't show which way it moves a threshold.", "threshold_shift_of_all_cells_V": {"mean": -0.107, "standard_error": 0.071, "cells": 124, "mean_from_the_stack_with_no_layer": 0.168}, "r2SCAN": {"vacuum_step_hafnia_less_silica_eV": -1.411, "slab_gap_eV": 3.935, "highest_filled_state_shares": {"O": 0.95, "Si": 0.0, "Hf": 0.05, "In": 0.0, "Ge": 0.0}, "lowest_empty_state_shares": {"O": 0.58, "Si": 0.03, "Hf": 0.13, "In": 0.15, "Ge": 0.1}, "threshold_shift_V": 0.321, "largest_force_left_eV_per_angstrom": 0.096, "dopants": {"Ge": {"effective_coordination_number": 3.96, "oxygen_bond_angstrom": 1.749, "share_of_its_oxygens_on_Si": 0.32, "share_of_its_oxygens_on_Hf": 0.64}, "In": {"effective_coordination_number": 4.46, "oxygen_bond_angstrom": 2.108, "share_of_its_oxygens_on_Si": 0.3, "share_of_its_oxygens_on_Hf": 0.6}}, "Si_O_Si_bridges": 42, "oxygens_on_one_Si": 11, "O_O_bonds": 0}, "structure_from_the_learned_potentials": {"cell_angstrom": [10.5, 10.5, 29.0], "elements": "O O O Si O O Si Si O O O O O O Si O O Si Si O O O Si O O Si Si Si Si O O O Si Si O O O O O O O O O Si O Si O O O O O O Si Si Si O Si O Si O Si O O Si O Si Si O O O O O O O Hf Hf O O O Hf O O O Hf O Hf Hf O O O O Hf O Hf O O Hf O Hf O Hf O O Hf O Hf O O O O O O Hf O O O O Hf Hf Hf O O O O O Hf O Hf O O O Hf Hf Hf O O Hf O Hf O O O O O O O In Ge O O Ge O O O O O Ge Ge Ge O O In O O Ge O O", "tags": "01010100010011000111100111110000001010000111001100110011100000001111001121211112211112222111111121111222212212222111221122211112121121122122112111111111111111111111111", "positions_angstrom": [[1.491, 1.993, 8.693], [4.02, 4.44, 14.264], [9.067, 2.102, 5.187], [4.568, 9.101, 11.626], [9.126, 8.83, 7.344], [2.33, 2.536, 15.297], [10.117, 4.784, 8.068], [3.852, 3.66, 6.356], [1.049, 8.034, 7.411], [4.845, 8.693, 10.068], [8.272, 7.332, 5.344], [5.706, 0.946, 7.914], [7.28, 2.221, 9.517], [0.362, 10.09, 8.965], [5.2, 6.271, 6.97], [8.322, 10.027, 5.149], [3.523, 3.583, 7.916], [0.619, 0.995, 9.72], [2.654, 3.472, 14.006], [1.318, 4.383, 13.752], [8.643, 9.084, 12.001], [2.605, 4.09, 5.443], [10.39, 8.672, 8.347], [1.423, 0.891, 11.094], [9.042, 6.218, 11.702], [8.32, 2.12, 10.752], [7.463, 9.986, 11.444], [10.48, 4.986, 14.46], [1.323, 4.971, 5.818], [8.034, 4.657, 5.541], [4.728, 7.453, 5.964], [4.507, 6.543, 8.418], [7.152, 0.854, 8.665], [3.943, 8.838, 6.26], [2.475, 7.722, 9.872], [4.949, 4.838, 6.266], [10.166, 4.942, 9.655], [9.481, 3.463, 7.364], [6.614, 1.457, 5.468], [8.233, 0.871, 7.446], [0.058, 4.29, 5.078], [7.35, 10.134, 9.761], [6.77, 5.03, 15.56], [3.858, 7.908, 9.068], [1.112, 4.947, 7.446], [1.286, 8.006, 5.799], [9.722, 1.681, 10.076], [3.764, 2.17, 10.254], [4.82, 10.1, 5.834], [6.773, 6.34, 7.231], [8.504, 3.58, 11.34], [10.092, 7.616, 9.596], [9.26, 3.594, 5.747], [5.319, 1.043, 6.324], [2.976, 2.562, 9.02], [1.13, 8.678, 12.144], [2.52, 0.95, 12.269], [9.29, 6.03, 7.429], [9.034, 8.709, 5.72], [0.013, 8.662, 5.07], [8.076, 6.075, 6.348], [2.578, 8.879, 5.41], [1.52, 6.485, 5.321], [8.101, 0.973, 5.823], [6.081, 9.404, 12.124], [2.119, 7.632, 11.474], [10.261, 6.304, 10.55], [1.166, 6.262, 11.388], [3.565, 8.89, 7.839], [4.25, 2.17, 5.927], [3.74, 10.454, 11.92], [7.774, 1.059, 11.856], [6.974, 5.466, 23.223], [0.317, 5.23, 18.494], [4.261, 5.703, 23.323], [4.098, 5.915, 19.516], [2.425, 1.304, 19.885], [1.345, 0.113, 16.481], [3.264, 9.506, 18.523], [4.378, 1.8, 23.362], [8.285, 0.352, 23.365], [6.309, 2.667, 14.867], [7.785, 4.055, 20.289], [0.385, 1.363, 18.985], [1.541, 2.758, 17.969], [7.043, 7.394, 22.537], [1.479, 3.659, 21.754], [5.34, 7.416, 23.756], [0.059, 3.583, 23.342], [4.028, 0.297, 15.187], [6.857, 10.26, 15.265], [8.135, 3.455, 16.136], [7.522, 8.029, 16.559], [3.58, 2.66, 19.089], [8.321, 1.44, 20.995], [8.074, 4.666, 17.785], [9.636, 9.174, 23.158], [4.804, 5.489, 17.621], [9.355, 8.75, 19.471], [5.47, 3.234, 19.702], [8.665, 0.066, 16.189], [8.102, 8.152, 23.93], [8.388, 6.276, 21.392], [9.252, 5.203, 22.917], [5.769, 2.05, 21.93], [7.405, 2.253, 19.299], [2.792, 2.21, 22.281], [4.972, 5.49, 21.508], [2.762, 6.858, 18.162], [2.407, 5.116, 22.76], [3.056, 0.092, 23.522], [8.561, 9.107, 21.448], [6.463, 3.972, 21.775], [9.372, 2.555, 18.744], [3.481, 9.638, 21.146], [2.792, 4.281, 20.023], [10.335, 6.863, 23.403], [4.251, 9.03, 22.992], [5.456, 1.24, 16.185], [4.97, 9.388, 19.47], [4.709, 3.75, 23.837], [5.569, 0.111, 23.483], [8.097, 3.39, 22.821], [0.612, 10.017, 19.915], [0.152, 7.396, 20.19], [9.176, 5.465, 19.569], [8.296, 7.159, 18.91], [9.463, 1.895, 22.7], [9.174, 1.779, 15.579], [0.284, 0.446, 23.31], [5.604, 9.95, 17.444], [1.889, 8.365, 19.254], [6.905, 0.21, 21.857], [3.397, 6.54, 16.348], [1.726, 0.389, 13.615], [2.955, 7.444, 23.218], [1.765, 0.314, 21.789], [6.318, 0.41, 19.819], [1.371, 6.921, 22.011], [5.876, 8.864, 21.589], [0.365, 1.967, 21.109], [0.061, 5.067, 21.269], [0.913, 8.89, 22.126], [2.116, 7.929, 15.599], [4.958, 7.64, 15.633], [9.039, 4.323, 13.912], [6.774, 6.296, 17.449], [5.787, 4.272, 14.313], [2.951, 2.479, 12.756], [2.215, 4.965, 16.271], [2.366, 0.785, 15.188], [9.222, 10.417, 18.14], [3.624, 7.832, 12.171], [2.822, 7.097, 20.573], [5.438, 7.471, 19.233], [7.192, 1.929, 17.257], [0.853, 8.888, 16.224], [0.987, 4.27, 17.258], [8.204, 4.834, 12.439], [6.486, 4.891, 12.801], [10.205, 4.286, 15.973], [9.981, 8.242, 13.235], [4.268, 2.195, 17.335], [9.921, 9.245, 15.202], [6.073, 8.858, 16.111], [0.377, 8.338, 17.813], [10.334, 6.558, 14.379]]}, "structure_after_r2SCAN": {"cell_angstrom": [10.5, 10.5, 29.0], "elements": "O O O Si O O Si Si O O O O O O Si O O Si Si O O O Si O O Si Si Si Si O O O Si Si O O O O O O O O O Si O Si O O O O O O Si Si Si O Si O Si O Si O O Si O Si Si O O O O O O O Hf Hf O O O Hf O O O Hf O Hf Hf O O O O Hf O Hf O O Hf O Hf O Hf O O Hf O Hf O O O O O O Hf O O O O Hf Hf Hf O O O O O Hf O Hf O O O Hf Hf Hf O O Hf O Hf O O O O O O O In Ge O O Ge O O O O O Ge Ge Ge O O In O O Ge O O", "tags": "01010100010011000111100111110000001010000111001100110011100000001111001121211112211112222111111121111222212212222111221122211112121121122122112111111111111111111111111", "positions_angstrom": [[1.491, 1.993, 8.693], [4.207, 4.675, 14.012], [9.067, 2.102, 5.187], [4.606, 9.154, 11.601], [9.126, 8.83, 7.344], [2.553, 2.87, 15.157], [10.117, 4.784, 8.068], [3.852, 3.66, 6.356], [1.049, 8.034, 7.411], [4.886, 8.7, 10.055], [8.272, 7.332, 5.344], [5.706, 0.946, 7.914], [7.287, 2.23, 9.518], [0.384, 10.089, 8.965], [5.2, 6.271, 6.97], [8.322, 10.027, 5.149], [3.523, 3.583, 7.916], [0.624, 0.993, 9.721], [2.84, 3.736, 13.815], [1.502, 4.639, 13.564], [8.685, 9.122, 11.941], [2.605, 4.09, 5.443], [10.39, 8.672, 8.347], [1.456, 0.977, 11.082], [9.083, 6.296, 11.6], [8.336, 2.133, 10.751], [7.478, 10.012, 11.428], [10.704, 5.27, 14.305], [1.323, 4.971, 5.818], [8.034, 4.657, 5.541], [4.728, 7.453, 5.964], [4.507, 6.543, 8.418], [7.152, 0.854, 8.665], [3.943, 8.838, 6.26], [2.509, 7.744, 9.854], [4.949, 4.838, 6.266], [10.234, 4.963, 9.652], [9.481, 3.463, 7.364], [6.614, 1.457, 5.468], [8.233, 0.871, 7.446], [0.058, 4.29, 5.078], [7.344, 10.139, 9.751], [6.948, 5.326, 15.406], [3.891, 7.918, 9.063], [1.112, 4.947, 7.446], [1.286, 8.006, 5.799], [9.716, 1.656, 10.058], [3.761, 2.158, 10.234], [4.82, 10.1, 5.834], [6.773, 6.34, 7.231], [8.606, 3.56, 11.388], [10.11, 7.64, 9.578], [9.26, 3.594, 5.747], [5.319, 1.043, 6.324], [2.964, 2.565, 9.008], [1.19, 8.844, 12.025], [2.667, 1.129, 12.139], [9.29, 6.03, 7.429], [9.034, 8.709, 5.72], [0.013, 8.662, 5.07], [8.076, 6.075, 6.348], [2.578, 8.879, 5.41], [1.52, 6.485, 5.321], [8.101, 0.973, 5.823], [6.118, 9.414, 12.124], [2.148, 7.724, 11.447], [10.323, 6.347, 10.522], [1.203, 6.354, 11.392], [3.565, 8.89, 7.839], [4.25, 2.17, 5.927], [3.833, 10.549, 11.828], [7.769, 1.079, 11.844], [7.36, 5.943, 23.039], [0.658, 5.677, 18.296], [4.648, 6.18, 23.139], [4.43, 6.385, 19.35], [2.83, 1.768, 19.703], [1.599, 0.534, 16.403], [3.665, 9.944, 18.323], [4.764, 2.278, 23.179], [8.672, 0.829, 23.181], [6.558, 2.952, 14.688], [8.179, 4.513, 20.11], [0.765, 1.809, 18.781], [1.918, 3.226, 17.812], [7.429, 7.871, 22.353], [1.866, 4.136, 21.57], [5.726, 7.893, 23.572], [0.446, 4.061, 23.158], [4.279, 0.642, 15.089], [7.165, 10.614, 15.047], [8.428, 3.833, 15.948], [7.815, 8.29, 16.274], [3.96, 3.128, 18.903], [8.693, 1.928, 20.811], [8.371, 5.04, 17.6], [10.022, 9.651, 22.974], [5.07, 5.909, 17.453], [9.723, 9.18, 19.299], [5.858, 3.687, 19.506], [8.897, 0.545, 16.088], [8.488, 8.629, 23.746], [8.775, 6.753, 21.208], [9.638, 5.68, 22.733], [6.155, 2.527, 21.746], [7.772, 2.704, 19.107], [3.178, 2.687, 22.097], [5.358, 5.967, 21.324], [3.063, 7.302, 18.004], [2.794, 5.593, 22.576], [3.443, 0.57, 23.338], [8.947, 9.584, 21.264], [6.85, 4.449, 21.591], [9.734, 2.971, 18.511], [3.871, 10.124, 20.962], [3.167, 4.744, 19.861], [10.721, 7.34, 23.219], [4.637, 9.507, 22.808], [5.746, 1.57, 16.02], [5.359, 9.83, 19.292], [5.095, 4.228, 23.654], [5.956, 0.588, 23.299], [8.483, 3.867, 22.637], [0.999, 10.488, 19.727], [0.538, 7.853, 20.033], [9.542, 5.926, 19.393], [8.659, 7.603, 18.708], [9.849, 2.372, 22.516], [9.473, 2.173, 15.366], [0.67, 0.923, 23.126], [6.042, 10.295, 17.266], [2.262, 8.854, 19.084], [7.292, 0.687, 21.673], [3.652, 7.006, 16.188], [1.94, 0.609, 13.556], [3.341, 7.921, 23.034], [2.151, 0.791, 21.605], [6.688, 0.874, 19.631], [1.758, 7.398, 21.827], [6.262, 9.342, 21.406], [0.748, 2.444, 20.915], [0.437, 5.531, 21.08], [1.3, 9.367, 21.942], [2.351, 8.377, 15.447], [5.201, 8.069, 15.419], [9.228, 4.592, 13.842], [7.064, 6.649, 17.272], [5.95, 4.535, 14.189], [3.077, 2.674, 12.609], [2.503, 5.412, 16.039], [2.62, 1.127, 15.069], [9.548, 10.832, 17.999], [3.641, 7.916, 12.167], [3.211, 7.606, 20.405], [5.794, 7.906, 19.05], [7.543, 2.248, 17.064], [1.092, 9.322, 16.099], [1.317, 4.7, 17.07], [8.32, 4.929, 12.351], [6.624, 5.106, 12.663], [10.502, 4.61, 15.832], [10.105, 8.56, 13.232], [4.633, 2.618, 17.153], [10.144, 9.645, 15.116], [6.408, 9.204, 15.876], [0.699, 8.757, 17.693], [10.555, 6.839, 14.254]]}, "run_times": ["melt and quench of 2 cells with the learned potential PET-MAD, 64 runs (167 atoms): 2,345 to 8,513 s each on 4 vCPUs (AMD EPYC, Intel Xeon).", "r²SCAN relaxation, 126 runs (167 atoms): 116 to 744 s each on 16 vCPUs (AMD EPYC, Intel Xeon).", "HSE06 single point, 4 runs (167 atoms): 436 to 985 s each on 16 vCPUs (AMD EPYC, Intel Xeon).", "r²SCAN relaxation (167 atoms): 988 s on 16 vCPUs (Intel Xeon)."]}